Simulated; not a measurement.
{"formula": "RbAgFe2Br8", "space_group": "P-3", "property": "effective masses", "method": {"name": "r²SCAN+U+rVV10 without spin–orbit coupling or phonons, as the bare bands' conductivity masses, averaged over each edge's carriers at 300 K", "program": "The DFT code and BoltzTraP2 26.3.1"}, "notes": ["A carrier's mass is the harmonic mean over directions.", "The distance to the next band is the least at one k-point, among the states within 0.1 eV of the edge.", "The masses are averaged over magnetic domains.", "The moments are held in their order, which a real crystal may have lost at 300 K. Another order, even of nearly the same energy, can halve or double a heavy mass.", "These masses can depend strongly on the U, and with the same U two codes differed by a quarter in one of our tests. Real carriers in such a crystal may hop as small polarons, which are left out.", "The remaining notes are on the crystal's structure and ground state.", "In our tests on five chlorides and bromides, the gap in r²SCAN with a U was up to 1.5 eV too narrow.", "r²SCAN+U+rVV10 can choose the wrong magnetic order, or give one to a crystal that really has none."], "caution": "Some of these results are doubtful; see the notes after them.", "structure": {"cell": {"a": 6.692, "c": 9.559}, "sites": [["Rb", "1a", 0, 0, 0], ["Ag", "1b", 0, 0, 0.5], ["Fe", "2d", "1/3", "2/3", 0.2506], ["Br", "2d", "1/3", "2/3", 0.0049], ["Br", "6g", -0.0065, 0.3327, 0.323]], "relaxed_in": "r²SCAN+U+rVV10 (U = 2.5 eV on Fe)", "starting_structure": "a calculated one from the Alexandria database"}, "values": {"electron_mass_mₑ": 17, "electron_masses_by_direction_mₑ": {"in the ab plane": 15, "along c": 28}, "electron_density_of_states_mass_mₑ": 13, "effective_density_of_conduction_states_at_300_K_per_cm3": 1.2e+21, "distance_to_the_next_conduction_band_of_its_spin_eV": 0.0, "hole_mass_mₑ": 5.6, "hole_masses_by_direction_mₑ": {"in the ab plane": 6.4, "along c": 4.5}, "hole_density_of_states_mass_mₑ": 6.3, "effective_density_of_valence_states_at_300_K_per_cm3": 4e+20, "distance_to_the_next_valence_band_of_its_spin_eV": 0.0}, "ground_state": {"method": "r²SCAN+U+rVV10", "program": "dft", "energy_above_hull_meV_per_atom": 9, "magnetic_order": "antiferromagnetic"}, "notes_on_the_results": {"notes": ["The magnetic cell is twice as large as the crystal's primitive cell. That folds the bands, so the next band can be the same one, brought from another wavevector."], "on_the_method": {"known_error": "We have no test on magnets or on bands as narrow as its electrons' and holes', whose masses depend strongly on the functional and the U, and whose real carriers often hop as small polarons."}}, "run_times": {"this_property": ["r²SCAN+U+rVV10 single point with band energies, 6 runs (24 atoms, 72 k-points, spin-polarised): from 31 s (bands at 37 k-points) to 4.8 min (bands at 320 k-points) on 16 vCPUs, summing to 13 min.", "BoltzTraP2, band interpolation and Boltzmann transport (24 atoms, 28 bands, 438 irreducible k-points): 10 s on 4 vCPUs (AMD EPYC).", "Together these used 3.6 vCPU-hours."]}}